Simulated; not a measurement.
{"formula": "Ba2ZrTiO6", "space_group": "Fm-3m", "property": "point defect", "of": {"defect": "Nb on Zr's site"}, "method": {"name": "HSE06 supercell at one k-point, with the atoms held where r²SCAN left them after a search in PBEsol, and corrected for its size", "program": "VASP 6.6.1, with our DFT code for the band gap and the permittivities, and pydefect 0.10.1 for the correction", "known_error": "Twenty donors' levels were 0.13 eV from measured ones on average, but the eight deeper than 0.1 eV were 0.3 off and the worst 1.2."}, "notes": ["Charges from +1 to −1 were calculated, in a supercell of 60 atoms whose images lie 10.0 Å apart. There, at one mean-value k-point, away from Γ, VASP relaxed eight defect structures with PBEsol, and then, with r²SCAN, the best at each charge that the defect held. A relaxation stops, often at its first step in the second functional, once it is predicted to gain under 4 meV more in the first or 8 meV in the second, and that gain is counted. One that runs out of steps may have up to 50 meV left. The size correction (after Kumagai and Oba) uses a static permittivity of 130.", "Where Nb has a partly filled d or f shell, its levels are less sure, since its structures and spins are r²SCAN's, and a hybrid too can misplace such a shell.", "Each charge's spin was chosen in PBEsol, at a k-point that splits degenerate levels, so a higher one may be the true one. Only the nearest neighbours are listed, so longer bonds may be left out.", "In such a compound of Ti, HSE06's gap may be too wide as well as too narrow, and the levels' depths err with it.", "The remaining notes are on the crystal's structure and ground state.", "The gap in r²SCAN is typically 20 to 30% too narrow, by our tests."], "caution": "Some of these results are doubtful; see the notes after them.", "values": {"host_band_gap_eV": 3.87, "stable_charges": null, "transition_levels": [{"charges": "+1/0", "above_valence_band_eV": 3.75, "below_conduction_band_eV": 0.11}, {"charges": "0/-1", "above_valence_band_eV": null, "below_conduction_band_eV": null}]}, "structure": {"cell": {"a": 8.191}, "sites": [["Ba", "8c", 0.25, 0.25, 0.25], ["Zr", "4a", 0, 0, 0], ["Ti", "4b", 0.5, 0.5, 0.5], ["O", "24e", 0.2573, 0, 0]], "relaxed_in": "r²SCAN", "starting_structure": "a calculated one from the Open Quantum Materials Database"}, "ground_state": {"method": "r²SCAN", "program": "our DFT code", "energy_above_hull_meV_per_atom": 1, "magnetic_order": "none"}, "notes_on_the_results": {"notes": ["VASP then ran HSE06 on four of the defect's structures and on the perfect cell, with the atoms held. Those are the states that were stable in r²SCAN or might become so, and the hybrid hasn't tested any other charge. The valence-band top is the perfect cell's highest level, moved by r²SCAN's step from its k-point to the true top, and the gap of 3.9 eV is HSE06's by our DFT code.", "The study in r²SCAN has these doubts. At a charge of −1, but for the move of the conduction-band bottom to HSE06's, electrons are bound hardly more deeply than in the perfect crystal, if at all, and may lie on the host. So that charge isn't counted. The charge 0 misses being stable by 0.10 eV. But its electron is taken to move with the conduction-band bottom from r²SCAN to HSE06, which adds 0.39 eV, while those at −1 aren't, in much the same structure. So it may be stable, and its energy and levels aren't settled. Whether a charge more negative than 0 is stable isn't known, since that turns on an energy that this method can't give. The hybrid ran only on its structures, so a level beside a charge of −1 isn't settled here either.", "As the Fermi level rises through the gap, the defect's charge seems to go from +1 to 0, then −1. (+1/0) lies 3.75 eV above the valence-band top and 0.11 eV below the conduction-band bottom. (0/−1) isn't settled, and came out 3.82 eV above the valence-band top and 0.04 eV below the conduction-band bottom.", "Counting from the valence-band top, the study from r²SCAN's energies, in the same gap, has (+1/−1) at 3.66 eV. Not all of that study's levels are settled.", "At a charge of +1, it has 6 O at 2.03 Å, where Zr had 6 O at 2.11 Å. At a charge of 0, with one unpaired electron and 72% of the atoms' spin on one Ti, it has 6 O at 1.98 to 2.05 Å, where Zr had 6 O at 2.11 Å. At a charge of −1, with two unpaired electrons and 35% of the atoms' spin on one Nb, it has 6 O at 2.06 Å, where Zr had 6 O at 2.11 Å."]}, "run_times": {"this_property": ["Our DFT code, r²SCAN single point (10 atoms, 4×4×4 k-mesh): 6 s on 4 vCPUs (AMD EPYC).", "Our DFT code, HSE06 single point (10 atoms, 4×4×4 k-mesh): 10 s on 16 vCPUs (AMD EPYC).", "Our DFT code, r²SCAN single point with band energies (10 atoms, 5×5×5 k-mesh, bands at 4 k-points): 5 s on 4 vCPUs (AMD EPYC).", "Our DFT code, r²SCAN DFPT Γ-point phonons, permittivity and Born charges with their ground state (10 atoms, 5×5×5 k-mesh, further k-points of its own for the field's response): 14 s on 16 vCPUs (AMD EPYC).", "pydefect, finite-size charge corrections, 14 runs: 2 to 3 s each on 4 vCPUs, summing to 39 s.", "Its runs, timed or not, include those on the perfect crystal, and the semilocal search for the defect's structures."]}}